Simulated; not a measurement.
{"material": "amorphous Al₀.₅Ta₀.₅O₁.₂₂N₀.₅₂ on 4H-SiC", "family": "amorphous insulators on GaN and silicon carbide", "design": {"channel": "4H-SiC", "host": "Al", "guest": "Ta", "share": 0.5, "nitrogen": 0.3}, "what": "one periodic stack of amorphous Al₀.₅Ta₀.₅O₁.₂₂N₀.₅₂ and 4H-SiC(0001), with two interfaces", "formula": "Al20Ta20C120H24N24O56Si120", "method": "Quenched from the melt with the learned potential PET-MAD, and partly relaxed in r²SCAN with the channel's inner planes held. The barriers use this stack's line-up, HSE06 edges for the channel, and dielectric-dependent PBE0 edges for the vibrating glass. The channel is two mirrored halves, whose backs are capped with hydrogen and face each other across a gap.", "check_against_measurements": {"summary": "Barriers for holes were compared with 18 photoemission values from three groups, mostly of simple oxides on GaN. A change of insulator within one group's values was 0.63 eV off, against 1.03 eV for predicting no change, but among the metal oxides alone it was hardly better than predicting no change. Barriers for electrons failed the same check (1.6 eV off, no better than no change), and oxynitrides, the interface's own dipole and the other properties are unchecked.", "properties": {"barrier for holes": {"bar": "missed, with an error in a change of 0.63 eV, where 0.5 was allowed and predicting no change gives 1.03", "least_change_taken_as_resolved": "0.65 eV"}}, "failed": {"barrier for electrons": "an error in a change of 1.63 eV, against a bar of 0.50 and 1.60 for predicting no change"}}, "known_limit": "Against 12 measured cases on GaN and SiC, ten of this method's conduction edges were within about 0.8 eV, as often high as low. MgO's was about 3 eV too low, and that of an oxide of Al and Ti 1.5 eV too high. So a change in the barrier for electrons between insulators was no better than predicting none.", "caveats": ["By our own rule, a cell is partly crystallised if its cations' strongest Bragg peak is over half a perfect crystal's. Glassy ones have 0.15 to 0.4 of it, and some lie between.", "The hybrid's gaps of these glasses can miss those of real films by about 2 eV either way. Silica's is 9.9 eV against a measured 8.9 (Afanas'ev and Stesmans, 2000), and MgO's barriers on GaN are 2.3 eV for holes and 0.1 for electrons, against a measured 1.2 and 2.8 (Supardan and colleagues, 2019)."], "against_photoemission": "This very pair wasn't compared. In the check's Al₂O₃ on 4H-SiC, the insulator's conduction edge over the channel's valence edge is 0.82 eV below one group's measured value, and the barrier for holes is 0.71 eV above one group's measured value. In the check's Al₂Hf₂O₇ on 4H-SiC, the insulator's conduction edge over the channel's valence edge is 0.24 eV below one group's measured value, and the barrier for holes is 1.01 eV above one group's measured value. Nitrogen moves the valence edge, and this design may miss by another amount.", "quench_ps": 13.8, "partly_crystallised": false, "strongest_bragg_peak_of_the_cations": 0.237, "barriers_ev": {"electrons": -0.502, "holes": 1.841}, "r2scan_gap_at_one_k_point_ev": 1.593, "largest_force_left_ev_angstrom": 0.092, "structure_from_learned_potential": {"lattice_angstrom": [[9.228, 5.328, 0.0], [-9.228, 5.328, 0.0], [0.0, 0.0, 45.922]], "sites_fractional": [["Si", 0.0005, 0.5008, 0.5984], ["Si", 0.1714, 0.8357, 0.5965], ["Si", 0.0025, 0.0036, 0.5969], ["Si", 0.1726, 0.3347, 0.598], ["Si", 0.334, 0.6663, 0.597], ["Si", 0.3348, 0.1673, 0.5967], ["Si", 0.5023, 0.5013, 0.5951], ["Si", 0.6674, 0.8337, 0.5963], ["Si", 0.5028, 0.9997, 0.5951], ["Si", 0.6661, 0.3328, 0.597], ["Si", 0.8335, 0.6667, 0.5971], ["Si", 0.8304, 0.1679, 0.5988], ["C", 0.1666, 0.6667, 0.5838], ["C", 0.3356, 0.0009, 0.5831], ["C", 0.1685, 0.1678, 0.5828], ["C", 0.3354, 0.5014, 0.5827], ["C", 0.4999, 0.8322, 0.5825], ["C", 0.5013, 0.3338, 0.5827], ["C", 0.6684, 0.6669, 0.5823], ["C", 0.8343, 0.0035, 0.5841], ["C", 0.6675, 0.1676, 0.5826], ["C", 0.8342, 0.5001, 0.5836], ["C", 0.0023, 0.8341, 0.5833], ["C", 0.0019, 0.3334, 0.5851], ["Si", 0.166, 0.6663, 0.5423], ["Si", 0.3333, 0.0002, 0.5418], ["Si", 0.1668, 0.167, 0.5421], ["Si", 0.3335, 0.5002, 0.5419], ["Si", 0.4999, 0.8328, 0.5418], ["Si", 0.5003, 0.3335, 0.5418], ["Si", 0.667, 0.6665, 0.5417], ["Si", 0.8336, 0.0013, 0.5425], ["Si", 0.6673, 0.167, 0.5419], ["Si", 0.8335, 0.5, 0.5424], ["Si", 0.0003, 0.8332, 0.5422], ["Si", 0.0001, 0.333, 0.543], ["C", 0.1667, 0.5, 0.5283], ["C", 0.3333, 0.8333, 0.5283], ["C", 0.1667, 1.0, 0.5283], ["C", 0.3333, 0.3333, 0.5283], ["C", 0.5, 0.6667, 0.5283], ["C", 0.5, 0.1667, 0.5283], ["C", 0.6667, 0.5, 0.5283], ["C", 0.8333, 0.8333, 0.5283], ["C", 0.6667, 1.0, 0.5283], ["C", 0.8333, 0.3333, 0.5283], ["C", 0.0, 0.6667, 0.5283], ["C", 0.0, 0.1667, 0.5283], ["Si", 0.1667, 0.5, 0.4871], ["Si", 0.3333, 0.8333, 0.4871], ["Si", 0.1667, 1.0, 0.4871], ["Si", 0.3333, 0.3333, 0.4871], ["Si", 0.5, 0.6667, 0.4871], ["Si", 0.5, 0.1667, 0.4871], ["Si", 0.6667, 0.5, 0.4871], ["Si", 0.8333, 0.8333, 0.4871], ["Si", 0.6667, 1.0, 0.4871], ["Si", 0.8333, 0.3333, 0.4871], ["Si", 0.0, 0.6667, 0.4871], ["Si", 0.0, 0.1667, 0.4871], ["C", 0.1667, 0.6667, 0.4734], ["C", 0.3333, 0.0, 0.4734], ["C", 0.1667, 0.1667, 0.4734], ["C", 0.3333, 0.5, 0.4734], ["C", 0.5, 0.8333, 0.4734], ["C", 0.5, 0.3333, 0.4734], ["C", 0.6667, 0.6667, 0.4734], ["C", 0.8333, 0.0, 0.4734], ["C", 0.6667, 0.1667, 0.4734], ["C", 0.8333, 0.5, 0.4734], ["C", 0.0, 0.8333, 0.4734], ["C", 0.0, 0.3333, 0.4734], ["Si", 0.1667, 0.6667, 0.4323], ["Si", 0.3333, 0.0, 0.4323], ["Si", 0.1667, 0.1667, 0.4323], ["Si", 0.3333, 0.5, 0.4323], ["Si", 0.5, 0.8333, 0.4323], ["Si", 0.5, 0.3333, 0.4323], ["Si", 0.6667, 0.6667, 0.4323], ["Si", 0.8333, 0.0, 0.4323], ["Si", 0.6667, 0.1667, 0.4323], ["Si", 0.8333, 0.5, 0.4323], ["Si", 0.0, 0.8333, 0.4323], ["Si", 0.0, 0.3333, 0.4323], ["C", 1.0, 0.5, 0.4187], ["C", 0.1667, 0.8333, 0.4187], ["C", 0.0, 0.0, 0.4187], ["C", 0.1667, 0.3333, 0.4187], ["C", 0.3333, 0.6667, 0.4187], ["C", 0.3333, 0.1667, 0.4187], ["C", 0.5, 0.5, 0.4187], ["C", 0.6667, 0.8333, 0.4187], ["C", 0.5, 1.0, 0.4187], ["C", 0.6667, 0.3333, 0.4187], ["C", 0.8333, 0.6667, 0.4187], ["C", 0.8333, 0.1667, 0.4187], ["Si", 1.0, 0.5, 0.3774], ["Si", 0.1667, 0.8333, 0.3774], ["Si", 0.0, 0.0, 0.3774], ["Si", 0.1667, 0.3333, 0.3774], ["Si", 0.3333, 0.6667, 0.3774], ["Si", 0.3333, 0.1667, 0.3774], ["Si", 0.5, 0.5, 0.3774], ["Si", 0.6667, 0.8333, 0.3774], ["Si", 0.5, 1.0, 0.3774], ["Si", 0.6667, 0.3333, 0.3774], ["Si", 0.8333, 0.6667, 0.3774], ["Si", 0.8333, 0.1667, 0.3774], ["C", 0.1667, 0.6667, 0.3637], ["C", 0.3333, 0.0, 0.3637], ["C", 0.1667, 0.1667, 0.3637], ["C", 0.3333, 0.5, 0.3637], ["C", 0.5, 0.8333, 0.3637], ["C", 0.5, 0.3333, 0.3637], ["C", 0.6667, 0.6667, 0.3637], ["C", 0.8333, 0.0, 0.3637], ["C", 0.6667, 0.1667, 0.3637], ["C", 0.8333, 0.5, 0.3637], ["C", 0.0, 0.8333, 0.3637], ["C", 0.0, 0.3333, 0.3637], ["H", 0.1667, 0.6667, 0.3404], ["H", 0.3333, 0.0, 0.3404], ["H", 0.1667, 0.1667, 0.3404], ["H", 0.3333, 0.5, 0.3404], ["H", 0.5, 0.8333, 0.3404], ["H", 0.5, 0.3333, 0.3404], ["H", 0.6667, 0.6667, 0.3404], ["H", 0.8333, 0.0, 0.3404], ["H", 0.6667, 0.1667, 0.3404], ["H", 0.8333, 0.5, 0.3404], ["H", 0.0, 0.8333, 0.3404], ["H", 0.0, 0.3333, 0.3404], ["Si", 0.0015, 0.5056, 0.9996], ["Si", 0.1708, 0.84, 0.9986], ["Si", 0.0008, 0.0035, 0.0007], ["Si", 0.1614, 0.3349, 0.9997], ["Si", 0.3335, 0.6719, 0.0001], ["Si", 0.3377, 0.1773, 0.9972], ["Si", 0.4991, 0.5052, 0.0024], ["Si", 0.6679, 0.8367, 0.9987], ["Si", 0.5051, 0.0049, 0.0014], ["Si", 0.6681, 0.3383, 0.9995], ["Si", 0.832, 0.67, 0.9996], ["Si", 0.8368, 0.1755, 0.9977], ["C", 0.1684, 0.6728, 0.0133], ["C", 0.3366, 0.0086, 0.0124], ["C", 0.1686, 0.1708, 0.0131], ["C", 0.3302, 0.5025, 0.0137], ["C", 0.5014, 0.8353, 0.0143], ["C", 0.5009, 0.3383, 0.0139], ["C", 0.667, 0.6712, 0.014], ["C", 0.8336, 0.0048, 0.0124], ["C", 0.6705, 0.1728, 0.0134], ["C", 0.8344, 0.5049, 0.0133], ["C", 0.001, 0.8361, 0.0129], ["C", 0.9999, 0.3376, 0.0142], ["Si", 0.1671, 0.6678, 0.0545], ["Si", 0.3337, 0.0019, 0.0541], ["Si", 0.1674, 0.1675, 0.0544], ["Si", 0.3321, 0.5003, 0.0549], ["Si", 0.5003, 0.8333, 0.0549], ["Si", 0.4997, 0.3333, 0.0548], ["Si", 0.6669, 0.6677, 0.055], ["Si", 0.833, 0.0011, 0.0541], ["Si", 0.668, 0.1681, 0.0545], ["Si", 0.8335, 0.5008, 0.0544], ["Si", 0.0002, 0.8335, 0.0544], ["Si", 0.9998, 0.3337, 0.0547], ["C", 0.1667, 0.5, 0.0684], ["C", 0.3333, 0.8333, 0.0684], ["C", 0.1667, 1.0, 0.0684], ["C", 0.3333, 0.3333, 0.0684], ["C", 0.5, 0.6667, 0.0684], ["C", 0.5, 0.1667, 0.0684], ["C", 0.6667, 0.5, 0.0684], ["C", 0.8333, 0.8333, 0.0684], ["C", 0.6667, 1.0, 0.0684], ["C", 0.8333, 0.3333, 0.0684], ["C", 0.0, 0.6667, 0.0684], ["C", 0.0, 0.1667, 0.0684], ["Si", 0.1667, 0.5, 0.1097], ["Si", 0.3333, 0.8333, 0.1097], ["Si", 0.1667, 1.0, 0.1097], ["Si", 0.3333, 0.3333, 0.1097], ["Si", 0.5, 0.6667, 0.1097], ["Si", 0.5, 0.1667, 0.1097], ["Si", 0.6667, 0.5, 0.1097], ["Si", 0.8333, 0.8333, 0.1097], ["Si", 0.6667, 1.0, 0.1097], ["Si", 0.8333, 0.3333, 0.1097], ["Si", 0.0, 0.6667, 0.1097], ["Si", 0.0, 0.1667, 0.1097], ["C", 0.1667, 0.6667, 0.1234], ["C", 0.3333, 0.0, 0.1234], ["C", 0.1667, 0.1667, 0.1234], ["C", 0.3333, 0.5, 0.1234], ["C", 0.5, 0.8333, 0.1234], ["C", 0.5, 0.3333, 0.1234], ["C", 0.6667, 0.6667, 0.1234], ["C", 0.8333, 0.0, 0.1234], ["C", 0.6667, 0.1667, 0.1234], ["C", 0.8333, 0.5, 0.1234], ["C", 0.0, 0.8333, 0.1234], ["C", 0.0, 0.3333, 0.1234], ["Si", 0.1667, 0.6667, 0.1645], ["Si", 0.3333, 0.0, 0.1645], ["Si", 0.1667, 0.1667, 0.1645], ["Si", 0.3333, 0.5, 0.1645], ["Si", 0.5, 0.8333, 0.1645], ["Si", 0.5, 0.3333, 0.1645], ["Si", 0.6667, 0.6667, 0.1645], ["Si", 0.8333, 0.0, 0.1645], ["Si", 0.6667, 0.1667, 0.1645], ["Si", 0.8333, 0.5, 0.1645], ["Si", 0.0, 0.8333, 0.1645], ["Si", 0.0, 0.3333, 0.1645], ["C", 1.0, 0.5, 0.1781], ["C", 0.1667, 0.8333, 0.1781], ["C", 0.0, 0.0, 0.1781], ["C", 0.1667, 0.3333, 0.1781], ["C", 0.3333, 0.6667, 0.1781], ["C", 0.3333, 0.1667, 0.1781], ["C", 0.5, 0.5, 0.1781], ["C", 0.6667, 0.8333, 0.1781], ["C", 0.5, 1.0, 0.1781], ["C", 0.6667, 0.3333, 0.1781], ["C", 0.8333, 0.6667, 0.1781], ["C", 0.8333, 0.1667, 0.1781], ["Si", 1.0, 0.5, 0.2193], ["Si", 0.1667, 0.8333, 0.2193], ["Si", 0.0, 0.0, 0.2193], ["Si", 0.1667, 0.3333, 0.2193], ["Si", 0.3333, 0.6667, 0.2193], ["Si", 0.3333, 0.1667, 0.2193], ["Si", 0.5, 0.5, 0.2193], ["Si", 0.6667, 0.8333, 0.2193], ["Si", 0.5, 1.0, 0.2193], ["Si", 0.6667, 0.3333, 0.2193], ["Si", 0.8333, 0.6667, 0.2193], ["Si", 0.8333, 0.1667, 0.2193], ["C", 0.1667, 0.6667, 0.233], ["C", 0.3333, 0.0, 0.233], ["C", 0.1667, 0.1667, 0.233], ["C", 0.3333, 0.5, 0.233], ["C", 0.5, 0.8333, 0.233], ["C", 0.5, 0.3333, 0.233], ["C", 0.6667, 0.6667, 0.233], ["C", 0.8333, 0.0, 0.233], ["C", 0.6667, 0.1667, 0.233], ["C", 0.8333, 0.5, 0.233], ["C", 0.0, 0.8333, 0.233], ["C", 0.0, 0.3333, 0.233], ["H", 0.1667, 0.6667, 0.2563], ["H", 0.3333, 0.0, 0.2563], ["H", 0.1667, 0.1667, 0.2563], ["H", 0.3333, 0.5, 0.2563], ["H", 0.5, 0.8333, 0.2563], ["H", 0.5, 0.3333, 0.2563], ["H", 0.6667, 0.6667, 0.2563], ["H", 0.8333, 0.0, 0.2563], ["H", 0.6667, 0.1667, 0.2563], ["H", 0.8333, 0.5, 0.2563], ["H", 0.0, 0.8333, 0.2563], ["H", 0.0, 0.3333, 0.2563], ["O", 0.0591, 0.1749, 0.9076], ["O", 0.2211, 0.5479, 0.743], ["O", 0.9034, 0.3595, 0.748], ["Ta", 0.361, 0.4618, 0.7138], ["Al", 0.5677, 0.4833, 0.834], ["Ta", 0.1532, 0.1524, 0.9402], ["N", 0.2366, 0.8327, 0.7916], ["N", 0.0631, 0.5887, 0.8426], ["Ta", 0.1531, 0.6244, 0.8075], ["O", 0.9873, 0.4911, 0.6342], ["N", 0.6158, 0.0008, 0.8609], ["O", 0.0113, 0.9123, 0.8554], ["Al", 0.264, 0.7158, 0.7271], ["Al", 0.5274, 0.3682, 0.9468], ["N", 0.0853, 0.7482, 0.901], ["N", 0.3431, 0.6687, 0.9615], ["O", 0.5069, 0.9953, 0.6307], ["Ta", 0.1018, 0.5991, 0.8837], ["O", 0.6115, 0.1296, 0.7389], ["N", 0.3446, 0.208, 0.9587], ["O", 0.5323, 0.7147, 0.9121], ["O", 0.8496, 0.8143, 0.9085], ["O", 0.8111, 0.6889, 0.7471], ["N", 0.6629, 0.8291, 0.9609], ["Al", 0.8322, 0.3496, 0.6495], ["O", 0.4832, 0.6509, 0.6806], ["O", 0.6214, 0.5048, 0.9202], ["Al", 0.0541, 0.2933, 0.8829], ["Al", 0.0997, 0.2885, 0.8246], ["Al", 0.3465, 0.3276, 0.6483], ["O", 0.6726, 0.3273, 0.6326], ["O", 0.0104, 0.9976, 0.6321], ["O", 0.2122, 0.3991, 0.8582], ["Ta", 0.5704, 0.7639, 0.8189], ["N", 0.1559, 0.337, 0.9611], ["O", 0.8537, 0.1983, 0.9626], ["Al", 0.3266, 0.4943, 0.9489], ["Ta", 0.6356, 0.8043, 0.7127], ["Al", 0.4532, 0.1136, 0.7198], ["N", 0.6849, 0.4086, 0.7687], ["O", 0.6551, 0.3419, 0.9645], ["O", 0.0129, 0.0152, 0.9646], ["Ta", 0.4215, 0.9148, 0.8745], ["Ta", 0.9325, 0.7413, 0.7135], ["Al", 0.9915, 0.357, 0.9451], ["N", 0.024, 0.4171, 0.9055], ["N", 0.6382, 0.6836, 0.792], ["N", 0.7754, 0.7711, 0.6916], ["O", 0.8146, 0.6757, 0.9643], ["O", 0.1105, 0.4173, 0.7969], ["N", 0.9764, 0.8842, 0.7893], ["O", 0.3393, 0.3468, 0.7471], ["O", 0.0205, 0.9493, 0.7346], ["Ta", 0.5996, 0.0776, 0.6663], ["Ta", 0.1568, 0.9032, 0.7631], ["O", 0.7642, 0.2639, 0.8177], ["O", 0.7458, 0.5341, 0.8222], ["Ta", 0.3593, 0.1876, 0.8324], ["N", 0.6627, 0.8207, 0.6329], ["N", 0.4075, 0.931, 0.9151], ["O", 0.3341, 0.4363, 0.9134], ["O", 0.3907, 0.3561, 0.685], ["Ta", 0.706, 0.6994, 0.9335], ["Ta", 0.4951, 0.8342, 0.9422], ["N", 0.1174, 0.7641, 0.7339], ["Al", 0.9745, 0.9789, 0.8252], ["Ta", 0.9365, 0.0322, 0.7599], ["Ta", 0.6634, 0.6786, 0.6537], ["Al", 0.5933, 0.9743, 0.7577], ["O", 0.3435, 0.1795, 0.6319], ["O", 0.167, 0.1595, 0.8263], ["O", 0.05, 0.2191, 0.7465], ["O", 0.1786, 0.847, 0.9638], ["O", 0.3236, 0.6637, 0.6318], ["Ta", 0.8112, 0.6769, 0.7871], ["Ta", 0.7505, 0.0884, 0.8306], ["O", 0.481, 0.327, 0.8585], ["O", 0.6313, 0.9471, 0.6863], ["O", 0.2033, 0.342, 0.6329], ["O", 0.5173, 0.9896, 0.9665], ["O", 0.5044, 0.4959, 0.6322], ["Al", 0.0766, 0.3888, 0.7575], ["N", 0.4192, 0.0383, 0.6836], ["N", 0.4412, 0.3687, 0.8046], ["O", 0.5406, 0.3043, 0.7229], ["O", 0.3598, 0.6898, 0.8148], ["O", 0.9491, 0.2071, 0.8506], ["O", 0.9458, 0.1169, 0.7999], ["O", 0.4498, 0.8387, 0.7358], ["O", 0.8497, 0.5369, 0.7081], ["Al", 0.798, 0.422, 0.8017], ["O", 0.4878, 0.5022, 0.9657], ["O", 0.7453, 0.2679, 0.6839], ["N", 0.8324, 0.678, 0.6348], ["O", 0.1701, 0.8458, 0.6333], ["O", 0.7745, 0.9106, 0.8304], ["Al", 0.0003, 0.8423, 0.6456], ["O", 0.0036, 0.5025, 0.9647], ["Ta", 0.3893, 0.5633, 0.8802], ["Al", 0.3065, 0.6167, 0.6676], ["Al", 0.2501, 0.8782, 0.6704], ["O", 0.9592, 0.5817, 0.7887], ["O", 0.1662, 0.0095, 0.9143], ["Al", 0.0175, 0.8744, 0.8908], ["O", 0.3218, 0.0777, 0.7474], ["O", 0.2632, 0.7342, 0.687], ["O", 0.0719, 0.8482, 0.6808], ["O", 0.2165, 0.4644, 0.6902], ["O", 0.4355, 0.1351, 0.7964], ["O", 0.8112, 0.1803, 0.6348], ["N", 0.3178, 0.6951, 0.8769], ["Al", 0.2192, 0.8828, 0.9276], ["Al", 0.4115, 0.9625, 0.8089], ["N", 0.3558, 0.0065, 0.8456], ["Ta", 0.7455, 0.3579, 0.7306], ["Ta", 0.4667, 0.2975, 0.7688], ["N", 0.5372, 0.6213, 0.851], ["N", 0.7449, 0.9463, 0.7444], ["O", 0.5264, 0.623, 0.7317], ["N", 0.5844, 0.9635, 0.7987]]}, "structure_after_r2scan": {"lattice_angstrom": [[9.228, 5.328, 0.0], [-9.228, 5.328, 0.0], [0.0, 0.0, 45.922]], "sites_fractional": [["Si", 0.9983, 0.497, 0.5987], ["Si", 0.1703, 0.8324, 0.5962], ["Si", 0.002, 0.0011, 0.5973], ["Si", 0.1717, 0.3325, 0.5981], ["Si", 0.3322, 0.6638, 0.5971], ["Si", 0.3335, 0.1643, 0.5965], ["Si", 0.5002, 0.4978, 0.5947], ["Si", 0.6655, 0.831, 0.5965], ["Si", 0.5013, 0.9971, 0.5948], ["Si", 0.6649, 0.3306, 0.5968], ["Si", 0.8324, 0.6639, 0.5969], ["Si", 0.8292, 0.1647, 0.5985], ["C", 0.1649, 0.6636, 0.584], ["C", 0.3343, 0.9984, 0.5831], ["C", 0.1671, 0.1655, 0.583], ["C", 0.3341, 0.4995, 0.5829], ["C", 0.4987, 0.8298, 0.5827], ["C", 0.5, 0.3312, 0.5827], ["C", 0.6669, 0.6646, 0.5825], ["C", 0.8334, 0.0004, 0.5844], ["C", 0.6662, 0.1653, 0.5826], ["C", 0.8333, 0.4979, 0.5836], ["C", 0.0017, 0.8321, 0.5835], ["C", 0.001, 0.3309, 0.5853], ["Si", 0.1657, 0.6656, 0.5423], ["Si", 0.3332, 0.9998, 0.5418], ["Si", 0.1664, 0.1666, 0.5421], ["Si", 0.3333, 0.4999, 0.5419], ["Si", 0.4997, 0.8323, 0.5418], ["Si", 0.5001, 0.3329, 0.5417], ["Si", 0.6666, 0.6661, 0.5416], ["Si", 0.8334, 0.0007, 0.5425], ["Si", 0.6669, 0.1666, 0.5418], ["Si", 0.8335, 0.4997, 0.5423], ["Si", 0.0003, 0.8329, 0.5421], ["Si", 0.0001, 0.3325, 0.543], ["C", 0.1667, 0.5, 0.5283], ["C", 0.3333, 0.8333, 0.5283], ["C", 0.1667, 1.0, 0.5283], ["C", 0.3333, 0.3333, 0.5283], ["C", 0.5, 0.6667, 0.5283], ["C", 0.5, 0.1667, 0.5283], ["C", 0.6667, 0.5, 0.5283], ["C", 0.8333, 0.8333, 0.5283], ["C", 0.6667, 1.0, 0.5283], ["C", 0.8333, 0.3333, 0.5283], ["C", 0.0, 0.6667, 0.5283], ["C", 0.0, 0.1667, 0.5283], ["Si", 0.1667, 0.5, 0.4871], ["Si", 0.3333, 0.8333, 0.4871], ["Si", 0.1667, 1.0, 0.4871], ["Si", 0.3333, 0.3333, 0.4871], ["Si", 0.5, 0.6667, 0.4871], ["Si", 0.5, 0.1667, 0.4871], ["Si", 0.6667, 0.5, 0.4871], ["Si", 0.8333, 0.8333, 0.4871], ["Si", 0.6667, 1.0, 0.4871], ["Si", 0.8333, 0.3333, 0.4871], ["Si", 0.0, 0.6667, 0.4871], ["Si", 0.0, 0.1667, 0.4871], ["C", 0.1667, 0.6667, 0.4734], ["C", 0.3333, 0.0, 0.4734], ["C", 0.1667, 0.1667, 0.4734], ["C", 0.3333, 0.5, 0.4734], ["C", 0.5, 0.8333, 0.4734], ["C", 0.5, 0.3333, 0.4734], ["C", 0.6667, 0.6667, 0.4734], ["C", 0.8333, 0.0, 0.4734], ["C", 0.6667, 0.1667, 0.4734], ["C", 0.8333, 0.5, 0.4734], ["C", 0.0, 0.8333, 0.4734], ["C", 0.0, 0.3333, 0.4734], ["Si", 0.1667, 0.6667, 0.4323], ["Si", 0.3333, 0.0, 0.4323], ["Si", 0.1667, 0.1667, 0.4323], ["Si", 0.3333, 0.5, 0.4323], ["Si", 0.5, 0.8333, 0.4323], ["Si", 0.5, 0.3333, 0.4323], ["Si", 0.6667, 0.6667, 0.4323], ["Si", 0.8333, 0.0, 0.4323], ["Si", 0.6667, 0.1667, 0.4323], ["Si", 0.8333, 0.5, 0.4323], ["Si", 0.0, 0.8333, 0.4323], ["Si", 0.0, 0.3333, 0.4323], ["C", 1.0, 0.5, 0.4187], ["C", 0.1667, 0.8333, 0.4187], ["C", 0.0, 0.0, 0.4187], ["C", 0.1667, 0.3333, 0.4187], ["C", 0.3333, 0.6667, 0.4187], ["C", 0.3333, 0.1667, 0.4187], ["C", 0.5, 0.5, 0.4187], ["C", 0.6667, 0.8333, 0.4187], ["C", 0.5, 1.0, 0.4187], ["C", 0.6667, 0.3333, 0.4187], ["C", 0.8333, 0.6667, 0.4187], ["C", 0.8333, 0.1667, 0.4187], ["Si", 1.0, 0.5, 0.3774], ["Si", 0.1667, 0.8333, 0.3774], ["Si", 0.0, 0.0, 0.3774], ["Si", 0.1667, 0.3333, 0.3774], ["Si", 0.3333, 0.6667, 0.3774], ["Si", 0.3333, 0.1667, 0.3774], ["Si", 0.5, 0.5, 0.3774], ["Si", 0.6667, 0.8333, 0.3774], ["Si", 0.5, 1.0, 0.3774], ["Si", 0.6667, 0.3333, 0.3774], ["Si", 0.8333, 0.6667, 0.3774], ["Si", 0.8333, 0.1667, 0.3774], ["C", 0.1667, 0.6667, 0.3637], ["C", 0.3333, 0.0, 0.3637], ["C", 0.1667, 0.1667, 0.3637], ["C", 0.3333, 0.5, 0.3637], ["C", 0.5, 0.8333, 0.3637], ["C", 0.5, 0.3333, 0.3637], ["C", 0.6667, 0.6667, 0.3637], ["C", 0.8333, 0.0, 0.3637], ["C", 0.6667, 0.1667, 0.3637], ["C", 0.8333, 0.5, 0.3637], ["C", 0.0, 0.8333, 0.3637], ["C", 0.0, 0.3333, 0.3637], ["H", 0.1667, 0.6667, 0.3404], ["H", 0.3333, 0.0, 0.3404], ["H", 0.1667, 0.1667, 0.3404], ["H", 0.3333, 0.5, 0.3404], ["H", 0.5, 0.8333, 0.3404], ["H", 0.5, 0.3333, 0.3404], ["H", 0.6667, 0.6667, 0.3404], ["H", 0.8333, 0.0, 0.3404], ["H", 0.6667, 0.1667, 0.3404], ["H", 0.8333, 0.5, 0.3404], ["H", 0.0, 0.8333, 0.3404], ["H", 0.0, 0.3333, 0.3404], ["Si", 0.9997, 0.5026, 0.9997], ["Si", 0.1684, 0.8362, 0.999], ["Si", 0.9991, 0.0004, 0.0011], ["Si", 0.1594, 0.3313, 0.0001], ["Si", 0.3315, 0.6685, 0.0002], ["Si", 0.3357, 0.1731, 0.9977], ["Si", 0.4986, 0.5023, 0.0026], ["Si", 0.6668, 0.8336, 0.999], ["Si", 0.503, 0.001, 0.0013], ["Si", 0.6664, 0.3348, 0.9998], ["Si", 0.8304, 0.6669, 0.9999], ["Si", 0.8345, 0.172, 0.9982], ["C", 0.1666, 0.6697, 0.0134], ["C", 0.3352, 0.0049, 0.0124], ["C", 0.167, 0.1678, 0.0133], ["C", 0.3295, 0.4997, 0.0136], ["C", 0.5001, 0.8325, 0.0143], ["C", 0.4995, 0.3355, 0.0139], ["C", 0.6658, 0.6684, 0.0141], ["C", 0.8324, 0.0022, 0.0125], ["C", 0.6681, 0.1691, 0.0134], ["C", 0.8329, 0.502, 0.0132], ["C", 0.9995, 0.8335, 0.013], ["C", 0.9983, 0.3351, 0.0143], ["Si", 0.1668, 0.6672, 0.0545], ["Si", 0.3336, 0.0014, 0.0542], ["Si", 0.1672, 0.167, 0.0546], ["Si", 0.3319, 0.4998, 0.055], ["Si", 0.5, 0.8327, 0.055], ["Si", 0.4996, 0.3329, 0.0549], ["Si", 0.6667, 0.6672, 0.055], ["Si", 0.8327, 0.0005, 0.0543], ["Si", 0.6675, 0.1674, 0.0545], ["Si", 0.8332, 0.5003, 0.0545], ["Si", 0.9999, 0.8328, 0.0545], ["Si", 0.9995, 0.3333, 0.0548], ["C", 0.1667, 0.5, 0.0684], ["C", 0.3333, 0.8333, 0.0684], ["C", 0.1667, 1.0, 0.0684], ["C", 0.3333, 0.3333, 0.0684], ["C", 0.5, 0.6667, 0.0684], ["C", 0.5, 0.1667, 0.0684], ["C", 0.6667, 0.5, 0.0684], ["C", 0.8333, 0.8333, 0.0684], ["C", 0.6667, 1.0, 0.0684], ["C", 0.8333, 0.3333, 0.0684], ["C", 0.0, 0.6667, 0.0684], ["C", 0.0, 0.1667, 0.0684], ["Si", 0.1667, 0.5, 0.1097], ["Si", 0.3333, 0.8333, 0.1097], ["Si", 0.1667, 1.0, 0.1097], ["Si", 0.3333, 0.3333, 0.1097], ["Si", 0.5, 0.6667, 0.1097], ["Si", 0.5, 0.1667, 0.1097], ["Si", 0.6667, 0.5, 0.1097], ["Si", 0.8333, 0.8333, 0.1097], ["Si", 0.6667, 1.0, 0.1097], ["Si", 0.8333, 0.3333, 0.1097], ["Si", 0.0, 0.6667, 0.1097], ["Si", 0.0, 0.1667, 0.1097], ["C", 0.1667, 0.6667, 0.1234], ["C", 0.3333, 0.0, 0.1234], ["C", 0.1667, 0.1667, 0.1234], ["C", 0.3333, 0.5, 0.1234], ["C", 0.5, 0.8333, 0.1234], ["C", 0.5, 0.3333, 0.1234], ["C", 0.6667, 0.6667, 0.1234], ["C", 0.8333, 0.0, 0.1234], ["C", 0.6667, 0.1667, 0.1234], ["C", 0.8333, 0.5, 0.1234], ["C", 0.0, 0.8333, 0.1234], ["C", 0.0, 0.3333, 0.1234], ["Si", 0.1667, 0.6667, 0.1645], ["Si", 0.3333, 0.0, 0.1645], ["Si", 0.1667, 0.1667, 0.1645], ["Si", 0.3333, 0.5, 0.1645], ["Si", 0.5, 0.8333, 0.1645], ["Si", 0.5, 0.3333, 0.1645], ["Si", 0.6667, 0.6667, 0.1645], ["Si", 0.8333, 0.0, 0.1645], ["Si", 0.6667, 0.1667, 0.1645], ["Si", 0.8333, 0.5, 0.1645], ["Si", 0.0, 0.8333, 0.1645], ["Si", 0.0, 0.3333, 0.1645], ["C", 1.0, 0.5, 0.1781], ["C", 0.1667, 0.8333, 0.1781], ["C", 0.0, 0.0, 0.1781], ["C", 0.1667, 0.3333, 0.1781], ["C", 0.3333, 0.6667, 0.1781], ["C", 0.3333, 0.1667, 0.1781], ["C", 0.5, 0.5, 0.1781], ["C", 0.6667, 0.8333, 0.1781], ["C", 0.5, 1.0, 0.1781], ["C", 0.6667, 0.3333, 0.1781], ["C", 0.8333, 0.6667, 0.1781], ["C", 0.8333, 0.1667, 0.1781], ["Si", 1.0, 0.5, 0.2193], ["Si", 0.1667, 0.8333, 0.2193], ["Si", 0.0, 0.0, 0.2193], ["Si", 0.1667, 0.3333, 0.2193], ["Si", 0.3333, 0.6667, 0.2193], ["Si", 0.3333, 0.1667, 0.2193], ["Si", 0.5, 0.5, 0.2193], ["Si", 0.6667, 0.8333, 0.2193], ["Si", 0.5, 1.0, 0.2193], ["Si", 0.6667, 0.3333, 0.2193], ["Si", 0.8333, 0.6667, 0.2193], ["Si", 0.8333, 0.1667, 0.2193], ["C", 0.1667, 0.6667, 0.233], ["C", 0.3333, 0.0, 0.233], ["C", 0.1667, 0.1667, 0.233], ["C", 0.3333, 0.5, 0.233], ["C", 0.5, 0.8333, 0.233], ["C", 0.5, 0.3333, 0.233], ["C", 0.6667, 0.6667, 0.233], ["C", 0.8333, 0.0, 0.233], ["C", 0.6667, 0.1667, 0.233], ["C", 0.8333, 0.5, 0.233], ["C", 0.0, 0.8333, 0.233], ["C", 0.0, 0.3333, 0.233], ["H", 0.1667, 0.6667, 0.2563], ["H", 0.3333, 0.0, 0.2563], ["H", 0.1667, 0.1667, 0.2563], ["H", 0.3333, 0.5, 0.2563], ["H", 0.5, 0.8333, 0.2563], ["H", 0.5, 0.3333, 0.2563], ["H", 0.6667, 0.6667, 0.2563], ["H", 0.8333, 0.0, 0.2563], ["H", 0.6667, 0.1667, 0.2563], ["H", 0.8333, 0.5, 0.2563], ["H", 0.0, 0.8333, 0.2563], ["H", 0.0, 0.3333, 0.2563], ["O", 0.0555, 0.1645, 0.9076], ["O", 0.2104, 0.5255, 0.7433], ["O", 0.893, 0.3389, 0.7483], ["Ta", 0.3557, 0.4459, 0.7136], ["Al", 0.5593, 0.4615, 0.8351], ["Ta", 0.1502, 0.1446, 0.9405], ["N", 0.223, 0.8088, 0.7922], ["N", 0.0554, 0.5668, 0.843], ["Ta", 0.141, 0.6007, 0.8075], ["O", 0.9829, 0.4832, 0.6346], ["N", 0.6113, 0.9866, 0.8631], ["O", 0.0031, 0.8955, 0.8556], ["Al", 0.2518, 0.6931, 0.727], ["Al", 0.5241, 0.3603, 0.947], ["N", 0.0827, 0.7379, 0.9011], ["N", 0.3415, 0.6633, 0.9616], ["O", 0.5036, 0.9883, 0.6306], ["Ta", 0.094, 0.5856, 0.8842], ["O", 0.6027, 0.1088, 0.7402], ["N", 0.3409, 0.2027, 0.9589], ["O", 0.527, 0.703, 0.9124], ["O", 0.845, 0.8035, 0.9086], ["O", 0.8019, 0.6687, 0.747], ["N", 0.6588, 0.8211, 0.961], ["Al", 0.826, 0.3397, 0.6492], ["O", 0.4748, 0.6379, 0.6811], ["O", 0.6176, 0.4945, 0.92], ["Al", 0.0449, 0.2791, 0.8831], ["Al", 0.0882, 0.2663, 0.8248], ["Al", 0.3456, 0.3218, 0.6481], ["O", 0.6711, 0.326, 0.6325], ["O", 0.0087, 0.9921, 0.6325], ["O", 0.2035, 0.382, 0.8587], ["Ta", 0.5583, 0.74, 0.8189], ["N", 0.1527, 0.3306, 0.9614], ["O", 0.8495, 0.192, 0.963], ["Al", 0.3246, 0.4883, 0.9495], ["Ta", 0.6265, 0.7863, 0.7127], ["Al", 0.4446, 0.0884, 0.7205], ["N", 0.677, 0.3918, 0.7688], ["O", 0.6517, 0.3352, 0.9648], ["O", 0.0098, 0.0103, 0.9649], ["Ta", 0.4135, 0.897, 0.8751], ["Ta", 0.923, 0.7234, 0.7129], ["Al", 0.9887, 0.3494, 0.946], ["N", 0.019, 0.4058, 0.906], ["N", 0.6285, 0.6612, 0.7924], ["N", 0.7678, 0.7549, 0.692], ["O", 0.811, 0.67, 0.9644], ["O", 0.098, 0.3922, 0.7969], ["N", 0.9651, 0.861, 0.7895], ["O", 0.3339, 0.3279, 0.7471], ["O", 0.0084, 0.9249, 0.7347], ["Ta", 0.5944, 0.0625, 0.6662], ["Ta", 0.1457, 0.8797, 0.7634], ["O", 0.7531, 0.2416, 0.818], ["O", 0.7359, 0.5118, 0.8227], ["Ta", 0.3489, 0.1672, 0.8329], ["N", 0.6567, 0.8137, 0.6334], ["N", 0.4002, 0.921, 0.9149], ["O", 0.3291, 0.4237, 0.9141], ["O", 0.3926, 0.3462, 0.6848], ["Ta", 0.7006, 0.6886, 0.9336], ["Ta", 0.4945, 0.8277, 0.9425], ["N", 0.1058, 0.7408, 0.7344], ["Al", 0.9613, 0.9557, 0.8251], ["Ta", 0.9253, 0.0087, 0.7603], ["Ta", 0.6605, 0.6706, 0.6529], ["Al", 0.5814, 0.9512, 0.7586], ["O", 0.3413, 0.174, 0.6318], ["O", 0.1572, 0.1402, 0.8266], ["O", 0.0387, 0.1958, 0.7472], ["O", 0.175, 0.8418, 0.9641], ["O", 0.3212, 0.6602, 0.6321], ["Ta", 0.7999, 0.6521, 0.7869], ["Ta", 0.738, 0.067, 0.8319], ["O", 0.4704, 0.3059, 0.8592], ["O", 0.6273, 0.9334, 0.6871], ["O", 0.204, 0.3407, 0.6332], ["O", 0.5131, 0.9818, 0.9663], ["O", 0.5019, 0.4898, 0.632], ["Al", 0.0657, 0.3661, 0.7574], ["N", 0.4131, 0.0176, 0.684], ["N", 0.4353, 0.3474, 0.8051], ["O", 0.5313, 0.2799, 0.7233], ["O", 0.3475, 0.6664, 0.8155], ["O", 0.9398, 0.1895, 0.8509], ["O", 0.9345, 0.091, 0.8004], ["O", 0.4364, 0.8179, 0.7368], ["O", 0.8393, 0.518, 0.7083], ["Al", 0.7868, 0.3997, 0.802], ["O", 0.4877, 0.4981, 0.9655], ["O", 0.7371, 0.2523, 0.6838], ["N", 0.8303, 0.6735, 0.6348], ["O", 0.1673, 0.8383, 0.6332], ["O", 0.7604, 0.8885, 0.8313], ["Al", 0.9998, 0.8364, 0.6454], ["O", 0.0024, 0.4972, 0.9648], ["Ta", 0.3798, 0.5449, 0.8806], ["Al", 0.2972, 0.5988, 0.6669], ["Al", 0.2434, 0.8594, 0.6701], ["O", 0.9487, 0.5589, 0.7893], ["O", 0.1601, 0.9981, 0.9146], ["Al", 0.0125, 0.8625, 0.8912], ["O", 0.3114, 0.0535, 0.7477], ["O", 0.2511, 0.7131, 0.6872], ["O", 0.0646, 0.8308, 0.6809], ["O", 0.2106, 0.4472, 0.6903], ["O", 0.4208, 0.1116, 0.7968], ["O", 0.8075, 0.1731, 0.6346], ["N", 0.3083, 0.6769, 0.8782], ["Al", 0.2139, 0.8731, 0.928], ["Al", 0.3969, 0.9393, 0.8093], ["N", 0.3465, 0.9858, 0.846], ["Ta", 0.7363, 0.3379, 0.7303], ["Ta", 0.4572, 0.276, 0.7689], ["N", 0.5283, 0.6008, 0.8514], ["N", 0.7327, 0.9232, 0.7456], ["O", 0.5193, 0.6048, 0.7322], ["N", 0.5701, 0.9393, 0.8]]}, "definitions": "The barrier for holes is the channel's valence edge less the insulator's, and that for electrons is the insulator's conduction edge less the channel's. By our own rule, the glass's valence edge passes over one filled level for every 20 anions, which in oxides usually puts it 0.2 to 0.7 eV under the highest, and with nitrogen can put it further. Its conduction edge passes over up to as many empty levels that are spread over fewer than ten atoms.", "run_times": ["r²SCAN and HSE06 on the channel's crystal (8 atoms): 8 s on 16 vCPUs (Intel Xeon).", "melt, quench and vibrations of the glass with PET-MAD, 6 runs (115 atoms): 1,092 to 2,468 s each on 4 vCPUs (AMD EPYC, Intel Xeon).", "r²SCAN relaxation of the glass in the DFT code, 6 runs (115 atoms): 115 to 683 s each on 16 vCPUs (AMD EPYC).", "levels of the glass in the DFT code, once with HSE06 and twice with dielectric-dependent PBE0, 6 runs (115 atoms): 207 to 1,092 s each on 16 vCPUs (AMD EPYC).", "melt and quench of the insulator on the channel with PET-MAD, 10 runs (288 atoms): 711 to 1,909 s each on 16 vCPUs (AMD EPYC, Intel Xeon).", "r²SCAN relaxation of the stack in the DFT code, 10 runs (384 atoms): 188 to 749 s each on 16 vCPUs (AMD EPYC, Intel Xeon)."]}